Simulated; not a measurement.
{"compound": "Ce2(OtBu)8", "formula": "C32H72Ce2O8", "g_per_mol": 865.2, "ligands_with_charges_guessed_from_their_bond_lengths": {"OtBu": "CC(C)(C)[O-], bound 6 by 1 O, 2 by 1 O to 2 metal atoms"}, "crystal": "The start is a measured structure (at 293 K, Schläfer et al., 2014, doi:10.1021/ic4025876; COD 4337634). As it's used here, it's in P2_1/c and is made of molecules, with 2 C32H72Ce2O8 in a primitive cell.", "method": "Plane-wave PAW DFT in VASP 6.6.1, at 520 eV, without spin–orbit coupling. rev-vdW-DF2 relaxed the crystal, with its cell and in its starting symmetry unless a mode at Γ proved clearly unstable, and the free molecule. r²SCAN-D4, r²SCAN+rVV10 and, in all but the dearest crystals, PBE0-D4 are single points on those structures. The compound is taken to stay this crystal and to evaporate whole: melting, other crystal forms, the loss of a ligand and decomposition weren't calculated, so a value doesn't show that it can be sublimed. Each molecule is in a cube that keeps it over 9 Å from its images, with a dipole correction. The crystal's k-mesh is 2×2×1 for its energies, in a primitive cell of 10.6×10.9×21.3 Å, and repeats over at least 10.5 Å for its relaxation. PBE0's exact exchange is cut off at 7 Å in both phases. No other size of molecule was tried in the vapour. Every method shares rev-vdW-DF2's harmonic vibrations. The crystal has no thermal expansion or disorder, which overstates the entropy of sublimation and the pressure. The gas is ideal, with one conformer and any mirror image. Above its melting point the real pressure is the liquid's, which is lower. The vibrations come from finite differences, of 0.007 Å in the gas and 0.015 Å in the crystal, in a cell of 228 atoms at one k-point, with Phonopy and no dipole–dipole correction. Imaginary modes count as real, and none as under 8 cm⁻¹. By our own approximation, each group that can turn has a weak further spring, so that its entropy tends to a free rotor's and doesn't grow without limit.", "known_errors": ["In a check against measurements, rev-vdW-DF2 met our marks for enthalpies and temperatures, but missed our mark for changes between like compounds. They're mostly halides, carbonyls, cyclopentadienyls and β-diketonates, with no amide or alkoxide. Some vibrations, single points and gases' shapes were redone after its first scores.", "On 69 measured crystals the enthalpy's mean error was 13% in rev-vdW-DF2, 13% in r²SCAN-D4, 19% in r²SCAN+rVV10 and 11% in PBE0-D4, with biases of +8%, +3%, +17% and +3%. Part of that is the measurements', as two of one compound differ by 13% on average, in the 39 that have several. In rev-vdW-DF2 the change between 92 like pairs was off by 14 kJ/mol (81% of its mean size), with the right sign in 40 of the 53 changes of 10 kJ/mol or more.", "On 29, the kelvins at which a measured pressure is reached were off by 8%, 12%, 8% and 12%, in that order of methods, and the pressures by a mean 1.0, 1.6, 1.0 and 1.7 powers of ten. For the 16 metal-organics, hypothetical packings included, log10 of the calculated pressure over the measured one averaged +1.2, +1.9, +0.1 and +2.4, and 9 M(acac)3's entropies of sublimation were 12 to 20% too high, which r²SCAN+rVV10's high enthalpies offset.", "Hypothetical packings were off by 24% in 25 enthalpies and 15% in 6 temperatures, in rev-vdW-DF2. The worst temperature, ZrBr4's, was off by -44%.", "A second DFT program, our DFT code, repeated 44 early crystals' static energies on the same structures. It differed by a mean 1.5% in r²SCAN+rVV10, but was always lower in rev-vdW-DF2: by 4 to 7% for compounds with carbon, and by up to 18% for halides.", "In small crystals, 680 eV (six tested) or finer grids (five) moved the static energies by 0.6% at most. Another 3 Å on the least vacuum and the mesh's least repeat (eleven) moved them by up to 0.3%, or 2% in SbI3. A larger cell for the vibrations moved six crystals' entropies by up to 1.6%, and their lowest optical modes by up to 7%, but in 39 whose first cell had forces of over 0.04 eV/Å it moved the entropy by up to 6%, and in 17 of those a low mode by 10 to 58%. ", "For a random 30 early molecules of over 35 atoms, a longer search of the gas's shapes, from another seed, gained at most 0.6 kJ/mol (0.3% of the static energy). "], "spin": {"net_unpaired_electrons": "0", "about": "No other spin of the crystal's own molecule was calculated. The monomer's spin was chosen separately."}, "sublimation": [{"change": "Ce2(OtBu)8, crystal → Ce2(OtBu)8, gas", "static_energy_kJ_per_mol": {"rev-vdW-DF2": 167.8, "r²SCAN-D4": 143.0, "r²SCAN+rVV10": 169.4, "PBE0-D4": 138.1, "range": "31.3 kJ/mol, 20% of their mean size"}, "enthalpy_at_298_K_kJ_per_mol": {"rev-vdW-DF2": 165.1, "r²SCAN-D4": 140.4, "r²SCAN+rVV10": 166.8, "PBE0-D4": 135.5, "range": "31.3 kJ/mol, 21% of their mean size"}, "entropy_at_298_K_and_1_bar_J_per_mol_K": 291, "zero_point_change_kJ_per_mol": -2.1}, {"change": "1/2 Ce2(OtBu)8, crystal → CeC16H36O4 (the monomer), gas", "static_energy_kJ_per_mol": {"rev-vdW-DF2": 159.5, "r²SCAN-D4": 147.9, "r²SCAN+rVV10": 168.6, "PBE0-D4": 138.4, "range": "30.2 kJ/mol, 20% of their mean size"}, "enthalpy_at_298_K_kJ_per_mol": {"rev-vdW-DF2": 153.5, "r²SCAN-D4": 142.0, "r²SCAN+rVV10": 162.6, "PBE0-D4": 132.4, "range": "30.2 kJ/mol, 20% of their mean size"}, "entropy_at_298_K_and_1_bar_J_per_mol_K": 347, "zero_point_change_kJ_per_mol": -5.4}], "vapour_pressure_over_the_crystal": {"°C": [25, 50, 100, 150], "log10_Pa": {"r²SCAN-D4": [0.2, 3.2, 5.5], "r²SCAN+rVV10": [-5.4, -3.2, 0.3, 3.0], "PBE0-D4": [-0.1, 4.6, 6.7]}, "K_at_which_it_is_133_Pa_(1_Torr)": {"rev-vdW-DF2": 382, "r²SCAN-D4": 353, "r²SCAN+rVV10": 405, "PBE0-D4": 329, "range": "76 K, 21% of their mean size"}, "share_of_the_molecules_there": {"Ce2(OtBu)8": {"rev-vdW-DF2": 3.1e-05, "r²SCAN-D4": 0.0021, "r²SCAN+rVV10": 0.00036, "PBE0-D4": 0.00039}, "CeC16H36O4 (the monomer)": {"rev-vdW-DF2": 1.0, "r²SCAN-D4": 1.0, "r²SCAN+rVV10": 1.0, "PBE0-D4": 1.0}}}, "parts_of_the_first_static_energy_kJ_per_mol": {"parting_the_rigid_molecules_in_rev-vdW-DF2": 170.8, "their_relaxing_in_the_gas_in_rev-vdW-DF2": -3.0, "the_D4_term_of_r²SCAN-D4": 108.1, "the_D4_term_of_PBE0-D4": 163.0}, "in_rev-vdW-DF2": {"mean_bonds_Å": {"measured": {"Ce–O": 2.18, "Ce to Ce (bridged, and perhaps no bond)": 3.848}, "relaxed_crystal": {"Ce–O": 2.221, "Ce to Ce (bridged, and perhaps no bond)": 3.845}, "gas": {"Ce–O": 2.221, "Ce to Ce (bridged, and perhaps no bond)": 3.832}}, "crystal": {"density_g_per_cm3": 1.357, "short_contacts_between_molecules_Å": {"H···H": 2.28, "C···H": 2.87, "C···C": 3.62}, "lowest_optical_modes_at_Γ_cm-1": "15 18 21 23 24 27 28 29 35 36 36 38", "space_group": "P2_1/c", "hall_symbol": "-P 2ybc", "cell_Å_and_degrees": [10.556, 21.308, 10.943, 90.0, 120.693, 90.0], "fractional_sites": "Ce 0.4096 0.0808 0.4782; O 0.2065 0.1208 0.3219; O 0.5373 0.1437 0.4344; O 0.3554 0.0843 0.6396; O 0.6243 0.0167 0.6275; C 0.0883 0.1864 0.1142; C 0.1233 0.2220 0.3491; C 0.9446 0.1351 0.2133; C 0.7576 0.1778 0.4407; C 0.5443 0.2509 0.3703; C 0.5201 0.1615 0.2096; C 0.4009 0.0796 0.8784; C 0.2162 0.0089 0.6854; C 0.1666 0.1250 0.6783; C 0.7196 0.1079 0.7833; C 0.8836 0.0391 0.7370; C 0.7739 0.9984 0.8803; C 0.0914 0.1657 0.2499; C 0.5894 0.1832 0.3643; C 0.2851 0.0746 0.7199; C 0.7502 0.0404 0.7568; H 0.0712 0.1456 0.0453; H 0.1935 0.2086 0.1408; H 0.9990 0.2204 0.0538; H 0.2306 0.2431 0.3786; H 0.1269 0.2066 0.4467; H 0.0377 0.2584 0.2975; H 0.9212 0.0946 0.1424; H 0.8526 0.1687 0.1592; H 0.9490 0.1186 0.3107; H 0.8024 0.2078 0.3895; H 0.7901 0.1289 0.4379; H 0.8076 0.1922 0.5528; H 0.5792 0.2830 0.3140; H 0.5954 0.2665 0.4817; H 0.4238 0.2542 0.3207; H 0.5515 0.1126 0.2054; H 0.5572 0.1911 0.1511; H 0.3991 0.1640 0.1553; H 0.4536 0.1261 0.9028; H 0.4867 0.0436 0.9088; H 0.3496 0.0729 0.9436; H 0.1338 0.0052 0.5711; H 0.1618 0.9985 0.7463; H 0.3023 0.9733 0.7118; H 0.2166 0.1720 0.6958; H 0.1131 0.1209 0.7419; H 0.0816 0.1205 0.5651; H 0.6225 0.1094 0.7957; H 0.8143 0.1264 0.8816; H 0.7017 0.1389 0.6950; H 0.8608 0.0676 0.6440; H 0.9818 0.0584 0.8312; H 0.9079 0.9906 0.7204; H 0.6748 0.9990 0.8898; H 0.7960 0.9497 0.8625; H 0.8680 0.0152 0.9812"}, "gas": {"Ce2(OtBu)8": {"search": "The learned potential OrbMol-v2 relaxed 40 shaken starts, with any groups turned, and no other isomer tried. DFT relaxed the shape that it has in the crystal's start, and the potential's lowest. The second ended lower, by 0.6 kJ/mol.", "ligand_atoms_at_bonding_distance": "Ce has 5 O (×2)", "dipole_D": 0.25, "symmetry_within_0.3_Å": {"symmetry_number": 1, "is_chiral": true}, "lowest_modes_cm-1": "14 16 21 25 27 28 33 35 36 42 43 47", "structure_Å": "Ce 1.590 0.425 -0.875; Ce -1.700 -0.451 0.883; O 2.041 1.385 -2.712; O 2.555 -1.384 -1.419; O 2.422 1.974 0.295; O -2.257 -1.460 2.663; O -2.488 -1.977 -0.365; O -2.411 1.425 1.578; O 0.595 -0.608 1.089; O -0.713 0.577 -1.083; C 2.828 1.109 -4.968; C 4.175 2.353 -3.242; C 2.030 3.339 -4.120; C 3.253 -3.675 -1.214; C 4.672 -1.959 -2.391; C 2.496 -2.720 -3.416; C 4.325 3.232 1.035; C 2.158 3.226 2.324; C 2.279 4.362 0.083; C -3.128 -1.448 4.903; C -4.504 -2.256 2.951; C -2.519 -3.595 3.741; C -3.592 -2.934 -2.271; C -1.120 -3.244 -1.872; C -2.790 -4.361 -0.357; C -2.002 2.389 3.739; C -2.594 3.811 1.746; C -4.322 2.275 2.753; C 1.049 -2.728 2.146; C 0.918 -0.590 3.490; C 2.849 -0.985 1.938; C -3.001 1.141 -1.708; C -1.121 2.788 -1.956; C -1.231 0.743 -3.442; C 2.763 2.042 -3.752; C 3.240 -2.428 -2.107; C 2.796 3.192 0.930; C -3.096 -2.186 3.559; C -2.500 -3.122 -1.211; C -2.831 2.469 2.450; C 1.351 -1.227 2.165; C -1.513 1.310 -2.047; H 1.813 0.841 -5.299; H 3.365 0.184 -4.711; H 3.352 1.593 -5.808; H 4.686 1.423 -2.947; H 4.123 3.013 -2.363; H 4.778 2.851 -4.019; H 1.947 3.995 -3.240; H 1.016 3.117 -4.486; H 2.573 3.883 -4.910; H 3.768 -4.510 -1.714; H 2.222 -3.989 -0.987; H 3.771 -3.466 -0.265; H 5.250 -2.739 -2.911; H 5.185 -1.714 -1.447; H 4.657 -1.057 -3.022; H 1.471 -3.060 -3.201; H 3.009 -3.504 -3.996; H 2.437 -1.809 -4.030; H 4.777 3.179 0.032; H 4.687 2.374 1.622; H 4.665 4.158 1.524; H 1.064 3.134 2.237; H 2.391 4.169 2.843; H 2.529 2.391 2.937; H 2.715 4.322 -0.927; H 2.543 5.329 0.540; H 1.183 4.306 -0.011; H -2.111 -1.361 5.315; H -3.540 -0.436 4.774; H -3.754 -1.987 5.633; H -4.907 -1.240 2.815; H -4.464 -2.749 1.968; H -5.192 -2.819 3.602; H -1.507 -3.541 4.171; H -3.151 -4.194 4.417; H -2.461 -4.110 2.771; H -4.569 -2.791 -1.784; H -3.379 -2.049 -2.890; H -3.655 -3.812 -2.932; H -0.340 -3.357 -1.101; H -1.074 -4.114 -2.547; H -0.896 -2.336 -2.454; H -3.767 -4.261 0.141; H -2.804 -5.273 -0.975; H -2.015 -4.475 0.417; H -2.303 3.172 4.454; H -2.136 1.406 4.214; H -0.933 2.520 3.509; H -2.895 4.653 2.389; H -3.175 3.862 0.812; H -1.527 3.924 1.499; H -4.485 1.301 3.237; H -4.699 3.066 3.421; H -4.904 2.301 1.818; H 1.347 -3.158 1.177; H 1.601 -3.251 2.944; H -0.027 -2.903 2.300; H -0.151 -0.772 3.676; H 1.494 -1.014 4.329; H 1.096 0.496 3.462; H 3.175 -1.431 0.984; H 3.069 0.094 1.926; H 3.435 -1.447 2.747; H -3.284 0.076 -1.717; H -3.622 1.661 -2.455; H -3.229 1.577 -0.721; H -1.308 3.160 -0.937; H -1.708 3.397 -2.663; H -0.054 2.916 -2.194; H -1.523 -0.318 -3.487; H -0.160 0.828 -3.679; H -1.807 1.290 -4.206"}, "CeC16H36O4 (the monomer)": {"search": "The learned potential OrbMol-v2 relaxed 40 shaken starts, with its groups turned and its ligands swung about the metal. DFT relaxed the shape that it has in the crystal's start, and the potential's lowest. They ended within 0.3 kJ/mol.", "net_unpaired_electrons": 0, "ligand_atoms_at_bonding_distance": "Ce has 4 O", "dipole_D": 0.36, "symmetry_within_0.3_Å": {"symmetry_number": 3, "is_chiral": true}, "lowest_modes_cm-1": "9i 6i 4i 3 8 10 15 15 16 38 38 39", "structure_Å": "Ce -0.132 -0.084 0.137; O 1.096 -1.377 -0.987; O -1.223 1.042 -1.274; O -1.372 -1.138 1.494; O 1.171 1.263 1.103; C 2.341 -1.105 -3.016; C 1.312 -3.318 -2.376; C 3.260 -2.403 -1.058; C -0.565 2.798 -2.766; C -2.891 2.681 -1.798; C -2.139 0.964 -3.487; C -3.191 -2.696 1.585; C -2.933 -0.856 3.291; C -1.294 -2.772 3.246; C 1.467 3.566 1.694; C 2.746 1.724 2.851; C 3.237 2.280 0.440; C 2.000 -2.050 -1.857; C -1.704 1.869 -2.328; C -2.195 -1.863 2.401; C 2.152 2.205 1.522; H 2.809 -0.186 -2.630; H 1.425 -0.829 -3.560; H 3.039 -1.580 -3.724; H 0.394 -3.053 -2.923; H 1.039 -3.971 -1.533; H 1.975 -3.878 -3.054; H 3.726 -1.487 -0.665; H 3.994 -2.928 -1.689; H 2.999 -3.054 -0.210; H -0.886 3.464 -3.583; H 0.293 2.204 -3.118; H -0.236 3.418 -1.918; H -3.303 3.337 -2.581; H -2.573 3.305 -0.949; H -3.688 2.004 -1.454; H -1.285 0.364 -3.838; H -2.521 1.558 -4.332; H -2.933 0.278 -3.153; H -2.651 -3.395 0.929; H -3.811 -2.036 0.958; H -3.855 -3.277 2.244; H -3.554 -0.189 2.673; H -2.209 -0.242 3.848; H -3.586 -1.370 4.014; H -0.745 -3.470 2.595; H -1.887 -3.358 3.966; H -0.564 -2.168 3.804; H 1.019 3.886 0.741; H 2.187 4.334 2.019; H 0.668 3.494 2.448; H 1.953 1.640 3.610; H 3.511 2.425 3.219; H 3.210 0.735 2.721; H 2.795 2.600 -0.517; H 3.697 1.290 0.298; H 4.027 2.996 0.717"}}}, "doubts": ["Some of these results are doubtful; see the notes after them."], "notes_on_the_results": {"doubts": ["Free CeC16H36O4 (the monomer) has 6 modes under 15 cm⁻¹ in size. Unless it's only a group's turning, such a mode swings too far in the harmonic model, and each may overstate the pressure two to four times."]}, "run_times": ["r²SCAN single point on a molecule, to choose its spin, in VASP (114 atoms): 293 s on 32 vCPUs (AMD EPYC).", "rev-vdW-DF2 relaxation of a crystal and its cell in VASP (228 atoms): 1,990 s on 32 vCPUs (AMD EPYC).", "rev-vdW-DF2 force constants of a crystal by finite differences in VASP, 16 runs (228 atoms): 4,200 to 13,195 s each on 32 vCPUs (AMD EPYC, Intel Xeon).", "phonons and free energies from the force constants, in Phonopy, 2 runs (228 atoms): 10 to 14 s each on 4 vCPUs (Intel Xeon).", "single points on a crystal, up to r²SCAN+rVV10, in VASP (228 atoms): 2,010 s on 32 vCPUs (Intel Xeon).", "single points on a crystal, up to PBE0, in VASP (228 atoms): 21,361 s on 32 vCPUs (AMD EPYC).", "rev-vdW-DF2 single point on a molecule in its crystal's shape, in VASP (114 atoms): 626 s on 32 vCPUs (AMD EPYC).", "a search of a molecule's shapes, with the learned potential OrbMol-v2, 3 runs (57 to 114 atoms): 155 to 697 s each on 8 vCPUs (Intel Xeon).", "rev-vdW-DF2 relaxation of a molecule in VASP, 2 runs (114 atoms): 2,485 to 5,271 s each on 32 vCPUs (AMD EPYC, Intel Xeon).", "rev-vdW-DF2 force constants of a molecule by finite differences in VASP, 86 runs (114 atoms): 1,744 to 7,678 s each on 32 vCPUs (AMD EPYC, Intel Xeon).", "single points on a molecule, up to r²SCAN+rVV10, in VASP (114 atoms): 984 s on 32 vCPUs (AMD EPYC).", "single points on a molecule, up to PBE0, in VASP (114 atoms): 2,742 s on 32 vCPUs (AMD EPYC).", "r²SCAN single point on a molecule, to choose its spin, in VASP (57 atoms): 207 s on 16 vCPUs (AMD EPYC).", "rev-vdW-DF2 relaxation of a molecule in VASP, 2 runs (57 atoms): 1,853 to 2,666 s each on 16 vCPUs (AMD EPYC).", "rev-vdW-DF2 force constants of a molecule by finite differences in VASP, 11 runs (57 atoms): 1,752 to 2,927 s each on 16 vCPUs (AMD EPYC, Intel Xeon).", "single points on a molecule, up to r²SCAN+rVV10, in VASP (57 atoms): 1,057 s on 16 vCPUs (Intel Xeon).", "single points on a molecule, up to PBE0, in VASP (57 atoms): 1,032 s on 16 vCPUs (Intel Xeon)."]}